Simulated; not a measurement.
{"formula": "TiMoN", "space_group": "P4/nmm", "property": "relaxed structure and formation energy", "method": {"name": "r²SCAN", "program": "dft", "known_error": "On compounds other than oxides and halides in our tests, it missed measured formation enthalpies by 0.06 eV per atom and volumes by 1.6% on average. Its competing phases and elements may have used any of our builds. Put on one zero, their energies agreed within 0.13 meV per atom in nine of ten, but about one magnetic run in fifty ended in another state."}, "notes": ["A learned potential took the relaxation's first steps, and DFT finished it. No distortion of lower symmetry was looked for, except any that an order of spins or orbitals brings, so the crystal may be unstable against one.", "The hull is built from a list of measured and predicted phases of these elements, in the same method. Most of those were relaxed by a learned potential and then loosely by DFT, which in a few left the potential's cell as it was.", "In our tests the cohesive energies of 22 transition metals missed by 0.4 eV per atom on average, and a compound carries its elements' errors in proportion.", "The states at the Fermi level are averaged over about 0.1 eV.", "The formation energy is relative to ω-Ti (lower in r²SCAN than its usual form), bcc Mo and N₂ molecules.", "Our list of phases has no other structure of this formula, so none was compared."], "structure": {"origin_choice": 2, "cell": {"a": 3.053, "c": 7.589}, "sites": [["Ti", "2c", 0.25, 0.25, 0.1416], ["Mo", "2c", 0.25, 0.25, 0.5929], ["N", "2c", 0.25, 0.25, 0.8705]], "relaxed_in": "r²SCAN", "before_relaxation": {"source": "a calculated one from the Alexandria database", "space_group": "P4/nmm", "origin_choice": 2, "cell": {"a": 3.062, "c": 7.681}, "sites": [["Ti", "2c", 0.25, 0.25, 0.1373], ["Mo", "2c", 0.25, 0.25, 0.5956], ["N", "2c", 0.25, 0.25, 0.8696]]}}, "values": {"formation_energy_eV_per_atom": -1.179, "energy_above_hull_meV_per_atom": 116, "cohesive_energy_eV_per_atom": 6.21, "band_gap_eV": 0.0, "states_at_fermi_level_per_eV_per_atom": 0.52, "unenhanced_sommerfeld_coefficient_mJ_per_K2_per_mol_of_atoms": 1.24, "density_g_per_cm3": 7.41, "volume_Å3_per_atom": 11.79, "magnetic_order": "none", "dimensions_of_bonding": 3, "is_polar": false, "nearest_neighbours_Å": {"Ti–N": 2.06, "Mo–N": 2.11}, "neighbours": {"Ti": "5 N (1 at 2.06 and 4 at 2.16 Å), 5 Mo (4 at 2.95 and 1 at 3.43 Å) and 8 Ti at 3.05 Å", "Mo": "1 N at 2.11 Å, 8 Mo (4 at 2.58 and 4 at 3.05 Å) and 5 Ti (4 at 2.95 and 1 at 3.43 Å)", "N": "5 Ti (1 at 2.06 and 4 at 2.16 Å) and 1 Mo at 2.11 Å [NTi₅Mo octahedron]"}, "lowest_mixture_of_other_formulas": [{"formula": "TiN", "space_group": "Fm-3m", "share_of_atoms": 0.667, "formation_energy_eV_per_atom": -1.943, "structure_is_from": "the Materials Project"}, {"formula": "Mo", "share_of_atoms": 0.333}], "energy_above_that_mixture_meV_per_atom": 116}, "notes_on_the_results": {"notes": ["Through its 5 N, Ti shares edges with 8 Ti, and corners with 4 Ti (Ti–N–Ti 175°). That count leaves out Mo.", "No lower state came from starting with parallel or opposed spins."]}, "run_times": {"relaxation_and_ground_state": ["The learned potential PET-MAD, first guess at the structure, which DFT may not use (6 atoms): 10 s on 4 vCPUs (AMD EPYC).", "r²SCAN single point, 11 runs: from 5 s (6 atoms, 432 k-points, light settings) to 23 s (12 atoms, 256 k-points, spin-polarised, light settings) on 4 vCPUs (AMD EPYC), summing to 2.0 min.", "r²SCAN single point (12 atoms, 216 k-points, spin-polarised, light settings): 11 s on 16 vCPUs (AMD EPYC).", "r²SCAN relaxation (6 atoms, 576 k-points, 5 steps): 14 s on 4 vCPUs (AMD EPYC).", "r²SCAN relaxation (6 atoms, 1,280 k-points, 6 steps): 8 s on 16 vCPUs (AMD EPYC).", "r²SCAN single point with band energies (6 atoms, 600 k-points, bands at 270 k-points): 10 s on 4 vCPUs (AMD EPYC).", "Together these used 15 vCPU-minutes."]}}